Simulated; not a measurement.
{"formula": "MgGa2TeSe6", "space_group": "C2/c", "property": "band gap", "method": {"name": "HSE06, without phonons or spin–orbit coupling, but for the values that name the coupling", "program": "dft", "known_error": "In our tests on 150 semiconductors to which it gave 1 to 4 eV, HSE06 missed the measured gap by 0.3 eV on average, and was up to about 1 eV too narrow in ionic ones."}, "notes": ["HSE06's band edges were sought on its k-mesh, at points where the ground state's bands lie at or near their edges, and where its own levels pointed to a narrower gap. So a place that symmetry doesn't fix is usually taken from those bands, and is only rough.", "The change that spin–orbit coupling makes to the gap is from HSE06 made self-consistent with it.", "In our tests on 16 gaps under 4 eV, HSE06 with the coupling was 0.2 eV narrower than measured on average, and it can be 1 eV narrower in an ionic crystal.", "Coordinates of k are in the reciprocal axes of the conventional cell."], "structure": {"cell": {"a": 13.027, "b": 11.183, "c": 7.073, "beta": 104.98}, "sites": [["Mg", "4e", 0, 0.1032, 0.25], ["Ga", "8f", 0.195, 0.4082, 0.2412], ["Te", "4e", 0, 0.7384, 0.25], ["Se", "8f", 0.1077, 0.0891, 0.6351], ["Se", "8f", 0.131, 0.4287, 0.5275], ["Se", "8f", 0.1425, 0.2151, 0.1125]], "relaxed_in": "r²SCAN+rVV10", "starting_structure": "a calculated one from the Alexandria database"}, "values": {"band_gap_eV": 1.46, "gap_type": "indirect", "valence_top_at": "near k = (1, 0, −0.3)", "conduction_bottom_at": "near k = (0.48, 0, −0.09)", "least_direct_gap_eV": 1.57, "least_direct_gap_at": "zone-boundary point k = (1, 0, 0)", "band_gap_with_spin_orbit_eV": 1.41, "least_direct_gap_with_spin_orbit_eV": 1.52}, "ground_state": {"method": "r²SCAN+rVV10", "program": "dft", "energy_above_hull_meV_per_atom": 79, "band_gap_eV": 1.02, "band_gap_with_spin_orbit_eV": 0.98, "magnetic_order": "none"}, "notes_on_the_results": {"notes": ["At their nearest, the two edges' k-points lie 0.28 Å⁻¹ apart."]}, "run_times": {"this_property": ["HSE06 single point with band energies (20 atoms, 32 k-points, bands at 8 k-points): 64 s on 32 vCPUs (Intel Xeon).", "HSE06 single point with band energies (20 atoms, 9 k-points, bands at 3 k-points): 27 s on 16 vCPUs (Intel Xeon).", "HSE06+SOC single point with band energies (20 atoms, 9 k-points, bands at 3 k-points): 3.8 min on 32 vCPUs (Intel Xeon).", "Together these used 2.7 vCPU-hours."]}}